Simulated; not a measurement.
{"guest": "Sn", "face": "PtSi(011)", "about": "Sn in place of Si, from the face inwards. That bears on whether it gathers at the face of a growing film of PtSi, or is buried in it. The face was cut from the crystal with a = 5.66, b = 3.63, c = 5.97 Å, with Si outermost.", "method": "Plane-wave PAW DFT in VASP 6.6.1, with its usual datasets at 450 eV. rev-vdW-DF2 made the structures, from the proposals of the learned potential PET-MAD. RPBE, BEEF-vdW and r²SCAN+rVV10 are single points on those, with all lengths scaled to each one's own lattice. The face is an ideal one, in a small cell with no other defect, and energies are electronic unless they say otherwise. The slab is Pt32Si32, 11.3 Å thick with its lowest 20 atoms held, in a cell of 0.79 nm² by 24.9 Å. Its k-mesh is 3×3 for structures and 4×4 shifted for energies, which are extrapolated from a Gaussian smearing of 0.2 eV, and have a dipole correction. The slab's runs have no spin, and each state was tested for a magnet from one start in rev-vdW-DF2. As the clean slab relaxed, an atom moved by 0.34 Å from the ideal cut. Against rev-vdW-DF2's, lengths are +0.7% in RPBE, +0.5% in BEEF-vdW, -0.5% in r²SCAN+rVV10. The guest is counted from solid α-Sn, and the atom that it replaces from solid Si, which needn't be in equilibrium with this compound.", "search": "One Si atom was replaced in each of 4 of its planes. At each site, PET-MAD relaxed 32 starts up to 1.5 Å off the site, and DFT the lowest one or two that stayed within 2.4 Å of it and left the other atoms on theirs. Any structure in which whole planes of the film had slid was set aside, even if lower, since these values are for the unfaulted film. The guest may be lower between the atoms, on top of the face, or where a neighbour has filled the site, none of which is sought here, and nor is any barrier.", "known_errors": ["Our check against measurements, mostly quoted ones, had only lone atoms in pure metals, with no halogen and only two on a lattice site. It added the interstitials' zero-point energies. For the deepest H's energy against the enthalpy of solution in the bulk, in 14 cases (H), rev-vdW-DF2 was off by a mean 0.11 eV (24% of their mean size), and by 21% in the changes between them, which met our mark. The first figure is 42% in RPBE, 52% in BEEF-vdW and 23% in r²SCAN+rVV10. For the face's state against the deepest, beside the enthalpy of segregation, in 15 cases (C, S, Si and H), rev-vdW-DF2 was off by a mean 0.29 eV (23% of their mean size), and by 56% in the changes between them, which missed our mark. The first figure is 25% in RPBE, 25% in BEEF-vdW and 30% in r²SCAN+rVV10. Those on a lattice site were off by 0.70 eV (50%) and 0.75 eV (79%), against measurements that we had marked beforehand as weak.", "In random samples, the differences between a case's states and tops moved by a mean 0.01 eV (1% of their mean size) and at most 0.10 eV, in 174 cases, with two more k-points each way in rev-vdW-DF2. Lone atoms' formation energies then moved by a mean 0.01 eV (1% of their mean size) and at most 0.14 eV, in 171 cases. The Bader charges' grid wasn't tested.", "Our DFT code, a second code with its own datasets, differed on the energies between states and tops by a mean 0.02 eV (1% of their mean size) and at most 0.14 eV, in 122 cases, and in r²SCAN+rVV10 by a mean 0.02 eV (1% of their mean size) and at most 0.15 eV, in 122 cases. It didn't repeat the formation energies.", "On lattice sites, a larger slab moved those differences in rev-vdW-DF2 by a mean 0.11 eV (13% of their mean size) and at most 0.53 eV, in 18 cases, and the formation energies by a mean 0.09 eV (5% of their mean size) and at most 0.59 eV, in 20 cases.", "Between the atoms, a larger slab moved those differences in rev-vdW-DF2 by a mean 0.08 eV (4% of their mean size) and at most 0.37 eV, in 9 cases, and the formation energies by a mean 0.05 eV (4% of their mean size) and at most 0.20 eV, in 9 cases.", "With three times the starts, on the same potential, 1 of 119 states and 1 of 15 tops were new or over 0.05 eV lower."], "sites": [{"site_under_the_outermost_atoms_Å": 0.0, "the_guest_lies": "in the site", "formation_energy_eV": {"rev-vdW-DF2": -0.62, "RPBE": -0.53, "BEEF-vdW": -0.69, "r²SCAN+rVV10": -0.62, "range": "0.16 eV, 26% of their mean size", "signs": "agree"}, "energy_over_that_at_5.1_Å_eV": {"rev-vdW-DF2": -1.53, "RPBE": -1.52, "BEEF-vdW": -1.62, "r²SCAN+rVV10": -1.56, "range": "0.10 eV, 6% of their mean size", "signs": "agree"}, "in_rev-vdW-DF2": {"move_off_the_site_Å": 0.56, "height_over_the_clean_face's_outermost_atoms_Å": 0.56, "nearest_neighbours_Å": {"Pt": [2.79, 2.84, 2.88, 2.89], "Si": [3.08]}, "bader_charge_e": 0.62, "largest_move_of_a_film_atom_Å": 0.09, "it_and_its_neighbours_Å": "Sn 0.00 0.00 0.56; Pt -0.05 -2.33 -0.98; Pt -1.02 2.13 -1.01; Pt -2.26 -0.47 -1.17; Pt 2.22 -0.57 -1.20; Si 1.22 1.54 -1.81"}}, {"site_under_the_outermost_atoms_Å": 1.9, "the_guest_lies": "in the site", "formation_energy_eV": {"rev-vdW-DF2": 0.89, "RPBE": 0.99, "BEEF-vdW": 0.92, "r²SCAN+rVV10": 0.94, "range": "0.10 eV, 11% of their mean size", "signs": "agree"}, "energy_over_that_at_5.1_Å_eV": {"rev-vdW-DF2": -0.01, "RPBE": 0.0, "BEEF-vdW": 0.0, "r²SCAN+rVV10": 0.0, "range": "0.01 eV, of values near zero", "signs": "too near zero to tell"}, "in_rev-vdW-DF2": {"move_off_the_site_Å": 0.07, "height_over_the_clean_face's_outermost_atoms_Å": -1.91, "nearest_neighbours_Å": {"Pt": [2.61, 2.62, 2.64, 2.65, 2.7, 2.8], "Si": [2.93, 3.01]}, "bader_charge_e": 0.82, "largest_move_of_a_film_atom_Å": 0.22, "it_and_its_neighbours_Å": "Sn 0.00 0.00 -1.91; Pt 0.96 -2.26 -1.04; Pt 0.06 2.46 -1.01; Pt 2.35 0.57 -0.83; Pt -2.39 0.50 -0.90; Pt -0.48 -1.05 -4.35; Pt 0.92 1.62 -4.00; Si -1.37 -1.63 0.09; Si -2.74 -0.58 -3.02"}}, {"site_under_the_outermost_atoms_Å": 3.1, "the_guest_lies": "in the site", "formation_energy_eV": {"rev-vdW-DF2": 0.9, "RPBE": 0.96, "BEEF-vdW": 0.89, "r²SCAN+rVV10": 0.91, "range": "0.07 eV, 8% of their mean size", "signs": "agree"}, "energy_over_that_at_5.1_Å_eV": {"rev-vdW-DF2": -0.01, "RPBE": -0.03, "BEEF-vdW": -0.04, "r²SCAN+rVV10": -0.03, "range": "0.03 eV, of values near zero", "signs": "too near zero to tell"}, "in_rev-vdW-DF2": {"move_off_the_site_Å": 0.16, "height_over_the_clean_face's_outermost_atoms_Å": -2.9, "nearest_neighbours_Å": {"Pt": [2.58, 2.64, 2.67, 2.68, 2.7, 2.71], "Si": [3.0, 3.03]}, "bader_charge_e": 0.94, "largest_move_of_a_film_atom_Å": 0.36, "it_and_its_neighbours_Å": "Sn 0.00 0.00 -2.90; Pt -1.02 -0.73 -0.64; Pt 2.35 0.43 -4.01; Pt -2.37 0.45 -4.04; Pt 0.01 2.36 -4.17; Pt 1.31 1.11 -0.81; Pt 0.89 -2.24 -4.16; Si -0.02 -2.78 -1.78; Si -1.35 -1.66 -5.05"}}, {"site_under_the_outermost_atoms_Å": 5.1, "the_guest_lies": "in the site", "formation_energy_eV": {"rev-vdW-DF2": 0.91, "RPBE": 0.99, "BEEF-vdW": 0.93, "r²SCAN+rVV10": 0.94, "range": "0.08 eV, 8% of their mean size", "signs": "agree"}, "in_rev-vdW-DF2": {"move_off_the_site_Å": 0.07, "height_over_the_clean_face's_outermost_atoms_Å": -5.07, "nearest_neighbours_Å": {"Pt": [2.61, 2.61, 2.64, 2.66, 2.7, 2.74], "Si": [2.99, 3.0]}, "bader_charge_e": 0.86, "largest_move_of_a_film_atom_Å": 0.22, "it_and_its_neighbours_Å": "Sn 0.00 0.00 -5.07; Pt 2.32 -0.54 -4.00; Pt 0.82 0.75 -7.43; Pt -2.37 -0.45 -4.00; Pt -0.96 2.18 -3.89; Pt -0.02 -2.41 -3.86; Pt -1.51 -1.18 -7.03; Si 1.33 1.68 -2.98; Si -0.11 2.81 -6.12"}}], "doubts": ["Some of these results are doubtful; see the notes after them."], "notes_on_the_results": {"doubts": ["The state at 1.9 Å isn't the lowest that was found. A structure with the guest over 2.4 Å from the site lies 0.24 eV lower, in rev-vdW-DF2 on the structures' mesh, and such structures weren't sought for themselves."]}, "run_times": ["rev-vdW-DF2 single points on a crystal at several volumes in VASP, 3 runs (2 to 8 atoms): 395 to 790 s each on 16 vCPUs (AMD EPYC).", "RPBE single points on a crystal at several volumes in VASP, 3 runs (2 to 8 atoms): 23 to 208 s each on 16 vCPUs (AMD EPYC, Intel Xeon).", "BEEF-vdW single points on a crystal at several volumes in VASP, 3 runs (2 to 8 atoms): 395 to 862 s each on 16 vCPUs (AMD EPYC, Intel Xeon).", "r²SCAN+rVV10 single points on a crystal at several volumes in VASP, 3 runs (2 to 8 atoms): 303 to 845 s each on 16 vCPUs (AMD EPYC).", "a search with the learned potential PET-MAD, 5 runs (64 atoms): 33 to 73 s each on 16 vCPUs (AMD EPYC, Intel Xeon).", "rev-vdW-DF2 relaxation of a slab in VASP, with the learned potential PET-MAD choosing the steps, 8 runs (64 atoms): 535 to 1,140 s each on 16 vCPUs (AMD EPYC, Intel Xeon).", "rev-vdW-DF2 single point on a slab in VASP, with Bader's charges by critic2, 5 runs (64 atoms): 338 to 617 s each on 16 vCPUs (AMD EPYC, Intel Xeon).", "RPBE, BEEF-vdW and r²SCAN+rVV10 single points on a slab in VASP, 5 runs (64 atoms): 1,931 to 3,588 s each on 16 vCPUs (AMD EPYC, Intel Xeon).", "rev-vdW-DF2 test for spin in VASP, 5 runs (64 atoms): 1,245 to 7,212 s each on 16 vCPUs (AMD EPYC, Intel Xeon)."]}